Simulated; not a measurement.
{"material": "amorphous Zr₀.₈Hf₀.₂O₂ on monolayer MoTe₂", "family": "amorphous insulators on monolayer channels", "design": {"channel": "MoTe2", "host": "Zr", "guest": "Hf", "share": 0.2, "nitrogen": 0}, "what": "one periodic stack of amorphous Zr₀.₈Hf₀.₂O₂ and monolayer MoTe₂, with two interfaces", "formula": "Hf9Mo12Zr36H8O94Te24", "method": "A stack is periodic, with one perfect trigonal prismatic sheet of 12 formula units between the two faces of a film of the insulator. The film was melted and quenched alone by the learned potential PET-MAD, with every mass set to 25 u, and four hydrogens on each face, which extra anions balance (two H₂O in an oxide). Restraints kept it within 21 Å, the anions apart, and each hydrogen on an anion near its face. That potential, with D3's dispersion, laid the sheet on the film and set the stack's height. Then r²SCAN+rVV10 relaxed its atoms for up to about eight steps at Γ, and r²SCAN at one other k-point lined up the sheet and the film's middle by the potentials at their atoms. The insulator's edges are medians over 6 cells of the glass alone, which PET-MAD quenched and r²SCAN relaxed. They are from PBE0 with 1/ε∞ of exact exchange, in one snapshot of PET-MAD's zero-point and 300 K vibrations. The sheet is cut from the 2H crystal, as r²SCAN+rVV10 relaxes that. Its edges are the free sheet's in HSE06, each moved as spin–orbit coupling moves r²SCAN's. The code is our DFT code, but for the crystal, the spin–orbit shifts and the glass's ε∞, which are VASP's.", "check_against_measurements": {"summary": "This method failed its check, against 20 barriers for holes by photoemission on MoS₂ and WS₂ of one or more layers. A change of insulator was 1.31 eV off (root mean square), where 0.5 was allowed and predicting no change gives 1.28. The values were 1.0 eV off, and the worst, one each of TiO₂ and ZnO, 2.5 eV. Three changes of channel on silica were 0.95 eV off, against 0.57. Six conduction edges by internal photoemission were from 0.4 eV too low to 1.4 eV too high. These figures are from before hydrogen was tethered to the anions in the melt. The channel's gap, which the barrier for electrons subtracts, is unchecked, as are the density, the permittivity and the bonds.", "properties": {}}, "caveats": ["The barriers rest on the dipoles of the film's faces, which the potential and the assumed amount of hydrogen set, and the standard errors leave that out. The potential feels no long-range field, and nothing keeps a film unpolarised. So a stack's barriers are for the film's middle, between faces whose own can differ by 2 eV. An insulator that is grown on a sheet may meet it quite differently, and its screening of the sheet's gap isn't included.", "A stack has a gap if r²SCAN gives it over 0.3 eV at its one k-point. The others are averaged in, and the mean is unsound if they are the majority.", "By our own rule, a cell is partly crystallised if its cations' strongest Bragg peak is over half a perfect crystal's. Glassy ones have 0.15 to 0.4 of it, and some lie between.", "The hybrid's gaps of these glasses can miss those of real films by about 2 eV either way. Silica's is 9.9 eV against a measured 8.9 (Afanas'ev and Stesmans, 2000).", "The quick quench leaves defects in some films, such as molecules of water, or silicon with under four anions."], "this_stack": {"electron_barrier_ev": 0.896, "hole_barrier_ev": 3.255, "r2scan_gap_at_one_k_point_ev": 1.532}, "mean_of_all_stacks": {"electron_barrier_ev": 1.319, "hole_barrier_ev": 2.832, "percent_with_a_gap": 100.0}, "partly_crystallised": false, "strongest_bragg_peak_of_the_cations": 0.29, "closest_pair_across_without_hydrogen": {"atoms": "Te–O", "angstrom": 3.18}, "hydrogens_on_no_anion": 0, "quench_ps": 13.8, "structure_from_learned_potential": {"lattice_angstrom": [[12.271, 0.0, 0.0], [-6.135, 10.627, 0.0], [0.0, 0.0, 25.557]], "sites_fractional": [["Mo", 0.1644, 0.6614, 0.061], ["Te", 0.8296, 0.3258, 0.9917], ["Te", 0.8316, 0.3293, 0.1328], ["Mo", 0.3296, 0.9949, 0.0616], ["Te", 0.9967, 0.661, 0.9909], ["Te", 0.996, 0.6595, 0.1301], ["Mo", 0.1635, 0.1605, 0.0624], ["Te", 0.8282, 0.8275, 0.9916], ["Te", 0.8312, 0.8277, 0.1327], ["Mo", 0.3307, 0.4939, 0.0627], ["Te", 0.9965, 0.1601, 0.9922], ["Te", 0.997, 0.1614, 0.1325], ["Mo", 0.497, 0.8277, 0.0626], ["Te", 0.1645, 0.4934, 0.9917], ["Te", 0.164, 0.4951, 0.1317], ["Mo", 0.4969, 0.328, 0.0627], ["Te", 0.163, 0.9945, 0.9912], ["Te", 0.1625, 0.9929, 0.1321], ["Mo", 0.6638, 0.661, 0.0627], ["Te", 0.3304, 0.3273, 0.9924], ["Te", 0.3298, 0.327, 0.1332], ["Mo", 0.8301, 0.9942, 0.0628], ["Te", 0.4966, 0.6595, 0.9931], ["Te", 0.4974, 0.6613, 0.1331], ["Mo", 0.6642, 0.1621, 0.0633], ["Te", 0.3321, 0.8285, 0.9913], ["Te", 0.3292, 0.8286, 0.1315], ["Mo", 0.8296, 0.4932, 0.0611], ["Te", 0.4982, 0.1619, 0.9923], ["Te", 0.4956, 0.1604, 0.1328], ["Mo", 0.9964, 0.8279, 0.0612], ["Te", 0.6624, 0.4943, 0.9919], ["Te", 0.6649, 0.4943, 0.1326], ["Mo", 0.9968, 0.3277, 0.0621], ["Te", 0.6643, 0.9961, 0.9933], ["Te", 0.6634, 0.9943, 0.1331], ["Zr", 0.568, 0.105, 0.6432], ["Zr", 0.599, 0.4185, 0.7204], ["O", 0.4294, 0.6531, 0.4245], ["O", 0.0426, 0.4496, 0.4333], ["Zr", 0.6194, 0.1148, 0.4211], ["Zr", 0.1394, 0.5703, 0.6618], ["Zr", 0.135, 0.32, 0.7478], ["O", 0.1878, 0.411, 0.6748], ["Zr", 0.851, 0.307, 0.742], ["O", 0.4473, 0.0864, 0.7066], ["Zr", 0.2257, 0.2585, 0.5017], ["Zr", 0.094, 0.2894, 0.612], ["O", 0.529, 0.9211, 0.4148], ["O", 0.2676, 0.1549, 0.4393], ["O", 0.6217, 0.1299, 0.5015], ["O", 0.0544, 0.487, 0.2468], ["O", 0.4568, 0.5418, 0.5152], ["O", 0.5707, 0.3215, 0.5428], ["Zr", 0.4418, 0.1195, 0.5135], ["O", 0.0386, 0.6476, 0.6233], ["O", 0.7141, 0.144, 0.801], ["O", 0.2071, 0.2138, 0.7663], ["Zr", 0.349, 0.5997, 0.5622], ["Zr", 0.422, 0.3115, 0.6076], ["O", 0.8245, 0.4152, 0.5304], ["O", 0.8172, 0.6146, 0.5718], ["O", 0.1469, 0.4979, 0.587], ["O", 0.4789, 0.9685, 0.7842], ["Zr", 0.478, 0.5181, 0.4318], ["O", 0.1942, 0.5336, 0.3336], ["O", 0.425, 0.0606, 0.5889], ["O", 0.5275, 0.2379, 0.4474], ["O", 0.3791, 0.7717, 0.5481], ["Hf", 0.8488, 0.8665, 0.343], ["O", 0.0689, 0.6306, 0.5129], ["O", 0.8912, 0.2599, 0.4865], ["O", 0.4405, 0.8027, 0.3327], ["Zr", 0.701, 0.3946, 0.4744], ["O", 0.7684, 0.5134, 0.6719], ["O", 0.0002, 0.0326, 0.3893], ["Zr", 0.357, 0.8944, 0.3797], ["Zr", 0.8694, 0.4765, 0.3659], ["Hf", 0.0058, 0.7224, 0.5546], ["Zr", 0.3414, 0.8816, 0.7239], ["O", 0.0719, 0.8549, 0.8466], ["O", 0.7147, 0.2495, 0.6058], ["O", 0.7902, 0.7003, 0.31], ["O", 0.8663, 0.8026, 0.7037], ["O", 0.3412, 0.6258, 0.6411], ["O", 0.3627, 0.9631, 0.4662], ["O", 0.529, 0.4829, 0.2516], ["Zr", 0.4, 0.2052, 0.3828], ["O", 0.2313, 0.5681, 0.496], ["O", 0.5642, 0.7068, 0.6978], ["O", 0.3164, 0.1736, 0.5456], ["O", 0.2439, 0.6965, 0.7168], ["Hf", 0.3892, 0.5441, 0.6983], ["O", 0.6444, 0.5739, 0.759], ["Zr", 0.2335, 0.5476, 0.4163], ["O", 0.5038, 0.3954, 0.3783], ["O", 0.2488, 0.8314, 0.3134], ["O", 0.6472, 0.5461, 0.473], ["O", 0.0768, 0.2284, 0.2654], ["O", 0.1946, 0.8696, 0.5457], ["O", 0.7614, 0.3153, 0.4174], ["Zr", 0.9195, 0.6858, 0.6689], ["Hf", 0.287, 0.1306, 0.7305], ["O", 0.9415, 0.2905, 0.586], ["Zr", 0.0784, 0.822, 0.3274], ["Hf", 0.0945, 0.9794, 0.4361], ["O", 0.436, 0.4111, 0.6841], ["Zr", 0.6276, 0.5338, 0.3166], ["O", 0.9886, 0.8317, 0.4916], ["O", 0.7092, 0.8903, 0.3237], ["O", 0.0754, 0.2713, 0.3668], ["O", 0.2475, 0.8978, 0.6611], ["O", 0.2922, 0.3981, 0.4386], ["Zr", 0.0598, 0.367, 0.2979], ["O", 0.205, 0.9455, 0.3843], ["O", 0.0775, 0.75, 0.2484], ["Hf", 0.5784, 0.8024, 0.3781], ["O", 0.875, 0.8451, 0.8018], ["Zr", 0.1075, 0.1408, 0.3236], ["Zr", 0.2182, 0.9875, 0.6085], ["Zr", 0.2602, 0.7725, 0.4994], ["Zr", 0.8215, 0.7141, 0.4505], ["O", 0.2872, 0.3562, 0.5827], ["O", 0.9829, 0.3028, 0.7836], ["O", 0.6414, 0.8378, 0.7987], ["O", 0.4655, 0.2618, 0.7657], ["Zr", 0.0435, 0.8626, 0.7697], ["Hf", 0.1676, 0.6502, 0.2803], ["Zr", 0.6305, 0.6242, 0.5506], ["O", 0.3279, 0.698, 0.2423], ["O", 0.5531, 0.7138, 0.5869], ["O", 0.0159, 0.8571, 0.6098], ["O", 0.2912, 0.1574, 0.6518], ["O", 0.6491, 0.0145, 0.6023], ["Zr", 0.7097, 0.7571, 0.7511], ["O", 0.5179, 0.9148, 0.6884], ["Hf", 0.029, 0.4344, 0.5185], ["O", 0.9607, 0.8059, 0.3917], ["O", 0.7598, 0.9466, 0.7079], ["Zr", 0.6467, 0.9806, 0.7608], ["O", 0.5636, 0.2961, 0.652], ["O", 0.9776, 0.4391, 0.6955], ["O", 0.7722, 0.78, 0.5163], ["O", 0.8045, 0.8969, 0.6154], ["O", 0.5759, 0.8276, 0.8968], ["O", 0.7442, 0.8018, 0.4121], ["O", 0.2949, 0.4862, 0.7628], ["Hf", 0.7151, 0.4161, 0.5987], ["O", 0.1104, 0.3157, 0.521], ["O", 0.0212, 0.9486, 0.2998], ["O", 0.4762, 0.0898, 0.3669], ["O", 0.584, 0.4888, 0.6027], ["O", 0.7285, 0.4471, 0.3238], ["O", 0.8354, 0.5546, 0.4317], ["Zr", 0.9428, 0.0022, 0.6721], ["Zr", 0.6257, 0.8568, 0.64], ["O", 0.2509, 0.7271, 0.4197], ["O", 0.2843, 0.1916, 0.3245], ["Zr", 0.5646, 0.1656, 0.77], ["O", 0.0046, 0.1877, 0.6875], ["O", 0.0123, 0.7078, 0.7334], ["Zr", 0.913, 0.9559, 0.546], ["O", 0.7124, 0.3521, 0.7594], ["O", 0.0384, 0.0947, 0.6024], ["O", 0.0743, 0.0758, 0.4982], ["O", 0.6912, 0.1544, 0.7081], ["O", 0.9096, 0.34, 0.3389], ["O", 0.7647, 0.1018, 0.3967], ["O", 0.0877, 0.0014, 0.7123], ["O", 0.821, 0.0337, 0.526], ["Zr", 0.9239, 0.2557, 0.41], ["O", 0.2441, 0.9629, 0.766], ["Zr", 0.7762, 0.163, 0.5494], ["O", 0.023, 0.6331, 0.3384], ["O", 0.5579, 0.6216, 0.3614], ["H", 0.9953, 0.7, 0.2331], ["H", 0.4524, 0.4094, 0.2412], ["H", 0.3552, 0.6427, 0.2286], ["H", 0.4177, 0.7747, 0.2963], ["H", 0.6039, 0.8278, 0.8607], ["H", 0.8772, 0.8571, 0.8391], ["H", 0.4996, 0.8305, 0.8925], ["H", 0.155, 0.8855, 0.8602]]}, "structure_after_r2scan": {"lattice_angstrom": [[12.271, 0.0, 0.0], [-6.135, 10.627, 0.0], [0.0, 0.0, 25.557]], "sites_fractional": [["Mo", 0.1565, 0.651, 0.0515], ["Te", 0.8221, 0.3173, 0.9809], ["Te", 0.8223, 0.3172, 0.1225], ["Mo", 0.3205, 0.9841, 0.0514], ["Te", 0.9883, 0.6505, 0.9816], ["Te", 0.9879, 0.6501, 0.1208], ["Mo", 0.156, 0.151, 0.0519], ["Te", 0.822, 0.8179, 0.9812], ["Te", 0.8229, 0.8182, 0.1225], ["Mo", 0.3218, 0.4838, 0.0516], ["Te", 0.9886, 0.1511, 0.9817], ["Te", 0.9885, 0.1514, 0.1219], ["Mo", 0.4892, 0.8194, 0.0513], ["Te", 0.1561, 0.4846, 0.9809], ["Te", 0.1564, 0.4845, 0.122], ["Mo", 0.4886, 0.3187, 0.0515], ["Te", 0.1551, 0.985, 0.9809], ["Te", 0.1553, 0.9845, 0.1225], ["Mo", 0.6568, 0.6511, 0.0521], ["Te", 0.3218, 0.3177, 0.9811], ["Te", 0.3222, 0.318, 0.1223], ["Mo", 0.8212, 0.9839, 0.0519], ["Te", 0.4899, 0.6512, 0.9817], ["Te", 0.4887, 0.6518, 0.1216], ["Mo", 0.6569, 0.1509, 0.0517], ["Te", 0.3217, 0.8182, 0.9811], ["Te", 0.3221, 0.819, 0.1217], ["Mo", 0.8202, 0.4821, 0.0516], ["Te", 0.4893, 0.1513, 0.9816], ["Te", 0.4886, 0.151, 0.1215], ["Mo", 0.9891, 0.8191, 0.0516], ["Te", 0.6553, 0.4847, 0.9811], ["Te", 0.6552, 0.4837, 0.1222], ["Mo", 0.9891, 0.319, 0.0516], ["Te", 0.6561, 0.9848, 0.9808], ["Te", 0.6552, 0.9843, 0.1224], ["Zr", 0.5716, 0.1109, 0.6476], ["Zr", 0.602, 0.4221, 0.7243], ["O", 0.43, 0.654, 0.4259], ["O", 0.0483, 0.4515, 0.4371], ["Zr", 0.621, 0.1137, 0.4252], ["Zr", 0.1432, 0.576, 0.6649], ["Zr", 0.1385, 0.3256, 0.7509], ["O", 0.1963, 0.4125, 0.6771], ["Zr", 0.855, 0.3117, 0.7467], ["O", 0.451, 0.0921, 0.7114], ["Zr", 0.2264, 0.2555, 0.505], ["Zr", 0.0984, 0.294, 0.615], ["O", 0.5307, 0.9206, 0.4176], ["O", 0.2722, 0.1532, 0.4438], ["O", 0.6227, 0.1272, 0.5056], ["O", 0.0568, 0.4853, 0.2491], ["O", 0.4669, 0.5576, 0.5181], ["O", 0.5663, 0.3179, 0.5466], ["Zr", 0.4424, 0.118, 0.5175], ["O", 0.0441, 0.6528, 0.627], ["O", 0.7191, 0.1505, 0.8048], ["O", 0.2114, 0.2196, 0.7676], ["Zr", 0.3538, 0.6041, 0.5657], ["Zr", 0.425, 0.312, 0.6104], ["O", 0.8202, 0.428, 0.5327], ["O", 0.8262, 0.6271, 0.5828], ["O", 0.1519, 0.5002, 0.5902], ["O", 0.4831, 0.974, 0.7883], ["Zr", 0.4828, 0.5218, 0.4363], ["O", 0.1955, 0.5351, 0.3363], ["O", 0.4293, 0.064, 0.5934], ["O", 0.5288, 0.234, 0.4515], ["O", 0.3824, 0.7749, 0.5517], ["Hf", 0.8527, 0.8676, 0.3457], ["O", 0.0716, 0.631, 0.516], ["O", 0.8902, 0.2675, 0.4906], ["O", 0.4447, 0.805, 0.3347], ["Zr", 0.6985, 0.3963, 0.4755], ["O", 0.7692, 0.5117, 0.6758], ["O", 0.0048, 0.0329, 0.3923], ["Zr", 0.3588, 0.8943, 0.3819], ["Zr", 0.8653, 0.4744, 0.3649], ["Hf", 0.0125, 0.7262, 0.5579], ["Zr", 0.3449, 0.8862, 0.7278], ["O", 0.0701, 0.8331, 0.8472], ["O", 0.7182, 0.2544, 0.6088], ["O", 0.796, 0.6981, 0.3172], ["O", 0.8652, 0.8048, 0.7056], ["O", 0.3439, 0.6301, 0.6449], ["O", 0.3639, 0.9615, 0.4694], ["O", 0.5304, 0.4954, 0.2563], ["Zr", 0.4041, 0.2064, 0.3864], ["O", 0.2372, 0.5716, 0.499], ["O", 0.5664, 0.7134, 0.7026], ["O", 0.3131, 0.1671, 0.5504], ["O", 0.2478, 0.7019, 0.72], ["Hf", 0.3933, 0.5481, 0.7015], ["O", 0.6451, 0.5777, 0.7622], ["Zr", 0.2368, 0.5503, 0.4178], ["O", 0.5124, 0.3975, 0.3852], ["O", 0.2484, 0.8259, 0.3172], ["O", 0.6525, 0.5494, 0.4792], ["O", 0.08, 0.229, 0.2689], ["O", 0.1992, 0.8702, 0.5501], ["O", 0.7621, 0.3162, 0.4195], ["Zr", 0.915, 0.6877, 0.6692], ["Hf", 0.2897, 0.1322, 0.7339], ["O", 0.946, 0.2959, 0.5891], ["Zr", 0.0795, 0.8191, 0.3282], ["Hf", 0.0987, 0.978, 0.4383], ["O", 0.4431, 0.4185, 0.6857], ["Zr", 0.6295, 0.5337, 0.3197], ["O", 0.9941, 0.8291, 0.4936], ["O", 0.712, 0.8891, 0.326], ["O", 0.0761, 0.2709, 0.37], ["O", 0.2527, 0.9065, 0.6655], ["O", 0.299, 0.3984, 0.4436], ["Zr", 0.0621, 0.3672, 0.3001], ["O", 0.2083, 0.9459, 0.386], ["O", 0.0855, 0.7536, 0.2492], ["Hf", 0.5818, 0.8041, 0.3804], ["O", 0.8798, 0.85, 0.8047], ["Zr", 0.111, 0.1414, 0.3262], ["Zr", 0.2206, 0.9927, 0.6117], ["Zr", 0.2635, 0.7728, 0.5021], ["Zr", 0.8256, 0.7163, 0.4519], ["O", 0.2921, 0.3586, 0.5834], ["O", 0.9854, 0.3044, 0.7878], ["O", 0.6471, 0.8453, 0.8032], ["O", 0.4676, 0.266, 0.769], ["Zr", 0.0453, 0.8596, 0.7727], ["Hf", 0.1712, 0.6499, 0.2795], ["Zr", 0.6381, 0.6336, 0.5553], ["O", 0.3324, 0.7006, 0.2442], ["O", 0.5572, 0.7173, 0.593], ["O", 0.0202, 0.8645, 0.6117], ["O", 0.2947, 0.1619, 0.6558], ["O", 0.6529, 0.0197, 0.607], ["Zr", 0.7125, 0.7618, 0.7555], ["O", 0.5211, 0.9204, 0.6925], ["Hf", 0.0364, 0.4377, 0.5213], ["O", 0.9654, 0.8072, 0.3945], ["O", 0.763, 0.9511, 0.712], ["Zr", 0.6513, 0.9869, 0.7653], ["O", 0.5654, 0.2982, 0.6555], ["O", 0.9869, 0.4402, 0.6999], ["O", 0.7799, 0.7843, 0.519], ["O", 0.8087, 0.9026, 0.619], ["O", 0.4799, 0.8027, 0.8828], ["O", 0.7486, 0.8063, 0.4156], ["O", 0.2977, 0.4916, 0.7657], ["Hf", 0.7157, 0.4195, 0.6016], ["O", 0.1122, 0.3159, 0.5229], ["O", 0.0235, 0.9488, 0.3027], ["O", 0.4788, 0.09, 0.3704], ["O", 0.5875, 0.4902, 0.6035], ["O", 0.723, 0.4387, 0.3227], ["O", 0.8289, 0.5536, 0.4294], ["Zr", 0.947, 0.0071, 0.6759], ["Zr", 0.6301, 0.8632, 0.6447], ["O", 0.252, 0.7273, 0.4223], ["O", 0.2884, 0.1957, 0.3297], ["Zr", 0.5677, 0.1713, 0.7755], ["O", 0.007, 0.1919, 0.6903], ["O", 0.0131, 0.71, 0.733], ["Zr", 0.9182, 0.9593, 0.5498], ["O", 0.7143, 0.356, 0.764], ["O", 0.0445, 0.099, 0.606], ["O", 0.0756, 0.0739, 0.5007], ["O", 0.695, 0.16, 0.7124], ["O", 0.9119, 0.3405, 0.3421], ["O", 0.7685, 0.1025, 0.4023], ["O", 0.0898, 0.0028, 0.716], ["O", 0.8268, 0.0386, 0.5303], ["Zr", 0.9261, 0.2596, 0.4132], ["O", 0.2463, 0.9651, 0.77], ["Zr", 0.7794, 0.166, 0.5533], ["O", 0.02, 0.6306, 0.3387], ["O", 0.5628, 0.6222, 0.3663], ["H", 0.0125, 0.7134, 0.2267], ["H", 0.5177, 0.4558, 0.2227], ["H", 0.37, 0.6643, 0.2224], ["H", 0.4214, 0.7773, 0.2981], ["H", 0.5387, 0.8063, 0.8562], ["H", 0.8786, 0.8619, 0.8419], ["H", 0.4337, 0.8363, 0.8651], ["H", 0.1473, 0.8634, 0.8663]]}, "definitions": "The barrier for holes is the channel's valence edge less the insulator's, and that for electrons is the insulator's conduction edge less the channel's. By our own rule, the glass's valence edge passes over one filled level for every 20 anions, which in oxides usually puts it 0.2 to 0.7 eV under the highest, and with nitrogen can put it further. Its conduction edge passes over up to as many empty levels that are spread over fewer than ten atoms.", "run_times": ["r²SCAN and HSE06 on the channel in our DFT code, 2 runs (3 to 12 atoms): 17 to 235 s each on 16 vCPUs (AMD EPYC, Intel Xeon).", "melt, quench and vibrations of the glass with PET-MAD, 6 runs (105 atoms): 776 to 2,480 s each on 4 vCPUs (AMD EPYC, Intel Xeon).", "r²SCAN relaxation of the glass in our DFT code, 6 runs (105 atoms): 126 to 591 s each on 16 vCPUs (AMD EPYC, Intel Xeon).", "levels of the glass in our DFT code, once with HSE06 and twice with dielectric-dependent PBE0, 6 runs (105 atoms): 230 to 538 s each on 16 vCPUs (AMD EPYC, Intel Xeon).", "melt and quench of the film with PET-MAD, 16 runs (147 atoms): 1,835 to 2,828 s each on 4 vCPUs (AMD EPYC).", "relaxation of the sheet on the film with PET-MAD and D3, 16 runs (183 atoms): 427 to 853 s each on 4 vCPUs (AMD EPYC).", "r²SCAN+rVV10 relaxation of the stack in our DFT code, 16 runs (183 atoms): 110 to 487 s each on 16 vCPUs (AMD EPYC, Intel Xeon)."]}